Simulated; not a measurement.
{"formula": "LaRhP", "space_group": "I4_1md", "property": "Raman spectrum", "method": {"name": "harmonic modes at Γ, from force constants by perturbation theory in r²SCAN", "program": "The DFT code, with our own scripts for the modes and their symmetries", "known_error": "In our tests on 8 metals, half of 23 measured Raman lines were met within 2.1%, but three were 13 to 15% off."}, "notes": ["Only a few kinds of bond are examined in naming a mode's motion, so it may also stretch others.", "The lines' areas aren't calculated.", "The k-points can move a metal's low modes far: in our tests a denser mesh raised one by half in one metal, and made a large imaginary one real in another."], "caution": "Some of these results are doubtful; see the notes after them.", "values": {"lines_allowed_by_symmetry": 10, "strongest_line_cm-1": null, "strongest_line_percent_of_area": null, "strongest_line_efficiency_1e-9_per_cm_per_sr": null, "total_efficiency_1e-9_per_cm_per_sr": null, "lines": [{"frequency_cm-1": 83, "symmetry": "E", "kinetic_energy_and_motion": "La 81%"}, {"frequency_cm-1": 106, "symmetry": "B1", "kinetic_energy_and_motion": "La 68%, Rh 30%"}, {"frequency_cm-1": 112, "symmetry": "E", "kinetic_energy_and_motion": "Rh 72%, La 23%"}, {"frequency_cm-1": 114, "symmetry": "A1", "kinetic_energy_and_motion": "La 49%, Rh 45%"}, {"frequency_cm-1": 117, "symmetry": "E", "kinetic_energy_and_motion": "Rh 63%, La 37%"}, {"frequency_cm-1": 158, "symmetry": "B1", "kinetic_energy_and_motion": "Rh 70%, La 30%"}, {"frequency_cm-1": 209, "symmetry": "E", "kinetic_energy_and_motion": "P 91%"}, {"frequency_cm-1": 303, "symmetry": "A1", "kinetic_energy_and_motion": "P 82%, Rh 17%; stretches Rh–P"}, {"frequency_cm-1": 315, "symmetry": "E", "kinetic_energy_and_motion": "P 84%; stretches Rh–P"}, {"frequency_cm-1": 316, "symmetry": "B1", "kinetic_energy_and_motion": "P 98%; stretches Rh–P"}], "optical_modes_by_where_symmetry_allows_them": {"Raman": "3B1", "Raman and infrared": "2A1 + 5E"}}, "structure": {"cell": {"a": 4.145, "c": 14.354}, "sites": [["La", "4a", 0, 0, 0], ["Rh", "4a", 0, 0, 0.4126], ["P", "4a", 0, 0, 0.5798]], "relaxed_in": "r²SCAN", "starting_structure": "a calculated one from the Materials Project"}, "ground_state": {"method": "r²SCAN", "program": "dft", "energy_above_hull_meV_per_atom": 0, "magnetic_order": "none"}, "notes_on_the_results": {"notes": ["In r²SCAN the crystal has no gap, so any laser would be in resonance.", "A separate calculation of its harmonic spectrum, by frozen waves, found no imaginary mode at its own wavevectors."]}, "run_times": {"this_property": ["r²SCAN DFPT Γ-point phonons with their ground state (6 atoms, 800 k-points): 5.8 min on 16 vCPUs (Intel Xeon)."]}}